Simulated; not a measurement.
{"formula": "CsHoZnTe3", "space_group": "Cmcm", "property": "point defect", "of": {"defect": "Mg on Ho's site"}, "method": {"name": "HSE06 supercell at one k-point, with the atoms held where r²SCAN+rVV10 left them after a search in PBEsol, and corrected for its size", "program": "VASP 6.6.1, with our DFT code for the band gap and the permittivities, and pydefect 0.10.1 for the correction", "known_error": "Only two deep acceptors' levels were checked, which were 0.06 and 0.13 eV deeper than measured; it binds localised holes less deeply than our study in r²SCAN, by up to 2 eV in the widest gaps."}, "notes": ["Charges from +1 to −1 were calculated, in a supercell of 48 atoms whose images lie 10.6 Å apart. There, at one mean-value k-point, away from Γ, VASP relaxed nine defect structures with PBEsol, and then, with r²SCAN+rVV10, the best at each charge that the defect held. A relaxation stops, often at its first step in the second functional, once it is predicted to gain under 4 meV more in the first or 8 meV in the second, and that gain is counted. One that runs out of steps may have up to 50 meV left. The size correction (after Kumagai and Oba) uses a static permittivity of 7.1 to 13.7 by axis.", "This Mg has no valence electron left to give once the defect's charge is −1, so at +1 the further holes are on the host's atoms. Only the nearest neighbours are listed, so longer bonds may be left out.", "The remaining notes are on the crystal's structure and ground state.", "Ho is calculated as trivalent, with its 4f electrons held in the core, so their moment and levels are left out. Its PAW file is pslibrary's, regenerated with an added f projector that was set by agreement with VASP.", "The gap in r²SCAN+rVV10 is typically 20 to 30% too narrow, by our tests.", "With spin–orbit coupling a gap in r²SCAN+rVV10 is usually too narrow, so it needn't be nearer the real one than the gap without.", "The ground state's values with spin–orbit coupling are our DFT code's without it, plus the changes that VASP finds in r²SCAN, since our DFT code can't add it with our PAW files that hold 4f electrons in the core."], "caution": "Some of these results are doubtful; see the notes after them.", "structure": {"cell": {"a": 4.364, "b": 16.744, "c": 11.568}, "sites": [["Cs", "4c", 0, 0.2554, 0.25], ["Ho", "4a", 0, 0, 0], ["Zn", "4c", 0, 0.5402, 0.25], ["Te", "4c", 0, 0.9419, 0.25], ["Te", "8f", 0, 0.3775, 0.5562]], "relaxed_in": "r²SCAN+rVV10", "starting_structure": "a measured one from the Crystallography Open Database"}, "values": {"host_band_gap_eV": 2.07, "stable_charges": [1, -1], "further_charges_may_be_stable": true, "transition_levels": [{"charges": "+1/-1", "above_valence_band_eV": 0.15, "below_conduction_band_eV": 1.92}]}, "ground_state": {"method": "r²SCAN+rVV10", "program": "our DFT code", "energy_above_hull_meV_per_atom": 0, "magnetic_order_without_4f_moments": "none"}, "notes_on_the_results": {"notes": ["VASP then ran HSE06 on four of the defect's structures and on the perfect cell, with the atoms held. Those are the states that were stable in r²SCAN or might become so, and the hybrid hasn't tested any other charge. The valence-band top is the perfect cell's highest level, moved by r²SCAN's step from its k-point to the true top, and the gap of 2.1 eV is HSE06's by our DFT code. These values leave out spin–orbit coupling, which narrows the ground state's gap by 0.23 eV. The 4f electrons of Ho are held in the core, so any band edge, level or trapping that they would bring is left out.", "As the Fermi level rises through the gap, the defect's charge goes from +1 to −1. (+1/−1) lies 0.15 eV above the valence-band top and 1.92 eV below the conduction-band bottom. It takes more than one electron at once, but there the charge 0 lies 0.07 eV higher, so near that a negative U isn't shown.", "Counting from the valence-band top, the study from r²SCAN+rVV10's energies, in the same gap, has (0/−1) at 0.28 eV. That study's energy at a charge of 0 isn't plain r²SCAN's, whose self-interaction tends to spread a carrier. The trapped hole's energy is taken from its orbital, as calculated in the same structure without that carrier.", "At a charge of −1, it has 6 Te at 2.99 to 3.03 Å and 4 Zn at 3.68 Å, where Ho had 6 Te at 3.06 Å and 4 Zn at 3.68 Å. At a charge of +1, it has 6 Te at 2.77 to 3.07 Å and 2 Zn at 3.41 to 3.44 Å, where Ho had 6 Te at 3.06 Å and 4 Zn at 3.68 Å (of which 2 Zn are now 4.09 Å away), and lies 0.6 Å off the site, and 2 Te atoms have moved 0.8 Å towards the defect's site, and two Te have formed a bond of 2.82 Å.", "No starting structure put a second hole into the first one's distortion, so a state with two may lie lower than any here, which would deepen its level or add one.", "The remaining notes are on the crystal's structure and ground state.", "The ground state's band edges weren't searched for again with spin–orbit coupling, so its gap with that may be too wide."]}, "run_times": {"this_property": ["Our DFT code, r²SCAN single point, 2 runs (12 atoms): 16 s (24 k-points) and 21 s (120 k-points) on 4 vCPUs (AMD EPYC).", "Our DFT code, r²SCAN single point with band energies (12 atoms, 24 k-points, bands at 49 k-points): 11 s on 16 vCPUs (Intel Xeon).", "Our DFT code, r²SCAN single point with band energies (12 atoms, 24 k-points, bands at 8 k-points): 17 s on 4 vCPUs (AMD EPYC).", "Our DFT code, HSE06 single point with band energies (12 atoms, 24 k-points, bands at 1 k-point): 3.4 min on 16 vCPUs (AMD EPYC).", "Our DFT code, r²SCAN single point with band energies (12 atoms, 81 k-points, bands at 4 k-points): 23 s on 4 vCPUs (AMD EPYC).", "Our DFT code, r²SCAN DFPT Γ-point phonons, permittivity and Born charges with their ground state (12 atoms, 48 k-points, 768-point k-mesh for the field's response in a reduced basis): 18 min on 16 vCPUs (AMD EPYC).", "pydefect, finite-size charge corrections, 16 runs: 2 to 3 s each on 4 vCPUs, summing to 36 s.", "Its runs, timed or not, include those on the perfect crystal, and the semilocal search for the defect's structures."]}}